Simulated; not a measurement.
{"formula": "Ca2PN3", "space_group": "Cmce", "property": "phonon spectrum", "method": {"name": "harmonic phonons by finite displacements in r²SCAN", "program": "The DFT code for the forces and phonopy 4.13 for the interpolation, with our own scripts for the force constants and sums", "known_error": "In our tests of r²SCAN on insulators without moments, the highest optical frequency at Γ, without any longitudinal shift, was typically 1.3% from the measured one (91 crystals) and the entropy at 298 K 1.2% (62), with nine in ten within about 6 and 4%, but one soft polar mode was 30% too low."}, "notes": ["The force constants are from frozen waves at 12 distinct wavevectors, on a superlattice that is at least 20 Å across.", "The LO–TO splitting is from Born charges and ε∞ found by perturbation theory with r²SCAN.", "The optical frequencies at Γ are without the shift of the longitudinal modes.", "The sums over the modes are given whether or not the crystal survives to each temperature, and leave out anharmonicity and thermal expansion.", "An instability between the calculated wavevectors could be missed, as could a weak one to a uniform strain.", "The Debye temperature is that of a Debye spectrum with the same mean frequency, and can lie far from the usual one, which rests on the sound waves.", "The dispersion's lines are in the reciprocal axes of the conventional cell, and run from Γ up to the wave that doubles the primitive cell. A point with * is interpolated, which is least sure for the lowest branches, and can make a real mode imaginary. At ζ = 0 the longitudinal modes have their shift for that direction.", "Wavevectors q are in the reciprocal axes of the conventional cell. After ≡ comes the shortest equivalent one.", "The remaining notes are on the crystal's structure and ground state.", "The gap in r²SCAN is typically 20 to 30% too narrow, by our tests."], "values": {"has_imaginary_modes": false, "highest_frequency_cm-1": 1111, "optical_frequencies_at_gamma_cm-1": [111, 111, 116, 144, 145, 154, 156, 157, 173, 189, 195, 211, 213, 214, 215, 218, 224, 233, 235, 250, 250, 254, 256, 256, 264, 269, 270, 270, 297, 314, 320, 328, 340, 354, 360, 364, 371, 377, 382, 449, 449, 465, 470, 491, 496, 497, 509, 529, 547, 555, 597, 606, 629, 632, 642, 678, 681, 855, 890, 891, 899, 920, 923, 932, 944, 946, 983, 1077, 1106], "highest_longitudinal_frequency_at_gamma_cm-1": 1111, "frequencies_at_zone_boundary_cm-1": {"q = (0, 0, 1/2)": [63, 63, 70, 70, 131, 131, 137, 137, 157, 157, 163, 163, 173, 173, 212, 212, 214, 214, 219, 219, 236, 236, 238, 238, 246, 246, 270, 270, 271, 271, 297, 297, 333, 333, 356, 356, 362, 362, 363, 363, 373, 373, 454, 454, 465, 465, 496, 496, 501, 501, 538, 538, 601, 601, 627, 627, 638, 638, 680, 680, 890, 890, 896, 896, 922, 922, 944, 944, 980, 980, 1109, 1109], "q = (1, 0, 0) ≡ (0, 1, 0)": [93, 106, 115, 124, 150, 152, 160, 161, 166, 168, 180, 185, 199, 204, 205, 207, 211, 216, 219, 221, 238, 241, 244, 247, 250, 258, 261, 275, 278, 278, 279, 287, 303, 316, 337, 337, 346, 349, 352, 354, 355, 387, 442, 444, 459, 469, 482, 482, 493, 513, 521, 533, 562, 594, 608, 618, 647, 653, 680, 684, 854, 861, 890, 890, 933, 939, 968, 977, 985, 1026, 1078, 1087], "q = (1, 0, 1/2) ≡ (0, 1, 1/2)": [104, 104, 131, 131, 151, 151, 166, 166, 169, 169, 178, 178, 188, 188, 212, 212, 213, 213, 227, 227, 231, 231, 237, 237, 253, 253, 263, 263, 269, 269, 287, 287, 319, 319, 342, 342, 349, 349, 356, 356, 366, 366, 444, 444, 461, 461, 482, 482, 504, 504, 527, 527, 586, 586, 609, 609, 650, 650, 682, 682, 857, 857, 890, 890, 937, 937, 970, 970, 1008, 1008, 1084, 1084], "q = (1/2, 1/2, 1/2)": [137, 137, 142, 142, 153, 153, 157, 157, 174, 174, 182, 182, 186, 186, 201, 201, 216, 216, 234, 234, 251, 251, 252, 252, 270, 270, 272, 272, 291, 291, 291, 291, 354, 354, 363, 363, 384, 384, 385, 385, 397, 397, 407, 407, 449, 449, 453, 453, 544, 544, 554, 554, 586, 586, 588, 588, 659, 659, 659, 659, 880, 880, 886, 886, 940, 940, 957, 957, 1047, 1047, 1047, 1047], "q = (1/2, 1/2, 0)": [139, 139, 143, 143, 154, 154, 163, 163, 167, 167, 172, 172, 189, 189, 212, 212, 218, 218, 232, 232, 237, 237, 247, 247, 268, 268, 283, 283, 292, 292, 301, 301, 350, 350, 365, 365, 383, 383, 385, 385, 390, 390, 414, 414, 449, 449, 453, 453, 529, 529, 569, 569, 582, 582, 594, 594, 650, 650, 666, 666, 880, 880, 886, 886, 939, 939, 958, 958, 1043, 1043, 1052, 1052]}, "dispersion_cm-1": {"(ζ, 0, 0)": {"ζ = 0": [0, 0, 0, 111, 111, 116, 144, 145, 154, 156, 157, 176, 189, 211, 213, 215, 215, 218, 224, 233, 235, 248, 249, 250, 254, 256, 257, 264, 269, 270, 295, 297, 314, 320, 328, 340, 354, 360, 364, 371, 377, 382, 449, 449, 465, 470, 496, 497, 509, 529, 547, 555, 597, 603, 606, 629, 632, 642, 678, 681, 855, 890, 899, 920, 923, 932, 943, 946, 983, 1006, 1077, 1106], "ζ = 1/2": [113, 124, 142, 152, 155, 157, 161, 164, 170, 172, 188, 189, 193, 194, 203, 210, 215, 222, 223, 228, 232, 241, 245, 250, 254, 274, 276, 285, 287, 301, 304, 311, 342, 353, 358, 364, 382, 386, 386, 387, 389, 392, 407, 422, 444, 448, 456, 457, 527, 531, 563, 570, 574, 586, 590, 603, 642, 660, 662, 669, 871, 878, 888, 903, 934, 936, 951, 967, 1040, 1044, 1046, 1058], "ζ = 1": [93, 106, 115, 124, 150, 152, 160, 161, 166, 168, 180, 185, 199, 204, 205, 207, 211, 216, 219, 221, 238, 241, 244, 247, 250, 258, 261, 275, 278, 278, 279, 287, 303, 316, 337, 337, 346, 349, 352, 354, 355, 387, 442, 444, 459, 469, 482, 482, 493, 513, 521, 533, 562, 594, 608, 618, 647, 653, 680, 684, 854, 861, 890, 890, 933, 939, 968, 977, 985, 1026, 1078, 1087]}, "(0, ζ, 0)": {"ζ = 0": [0, 0, 0, 111, 111, 116, 144, 145, 154, 156, 157, 173, 195, 211, 213, 214, 215, 218, 224, 229, 233, 235, 249, 250, 254, 256, 264, 266, 269, 269, 293, 297, 314, 320, 328, 340, 354, 360, 371, 377, 382, 405, 449, 449, 465, 478, 491, 496, 497, 509, 529, 547, 555, 599, 606, 629, 632, 660, 678, 681, 855, 890, 891, 899, 923, 932, 943, 946, 958, 1058, 1077, 1106], "ζ = 1/2": [56, 66, 117, 126, 135, 144, 145, 151, 159, 160, 167, 176, 198, 202, 210, 211, 212, 214, 221, 229, 230, 235, 238, 243, 254, 261, 262, 262, 275, 277, 282, 299, 301, 316, 333, 338, 350, 359, 363, 372, 382, 385, 446, 449, 461, 467, 489, 490, 492, 511, 525, 540, 559, 596, 608, 623, 641, 655, 679, 682, 857, 870, 890, 891, 932, 933, 950, 968, 972, 1045, 1078, 1097], "ζ = 1": [93, 106, 115, 124, 150, 152, 160, 161, 166, 168, 180, 185, 199, 204, 205, 207, 211, 216, 219, 221, 238, 241, 244, 247, 250, 258, 261, 275, 278, 278, 279, 287, 303, 316, 337, 337, 346, 349, 352, 354, 355, 387, 442, 444, 459, 469, 482, 482, 493, 513, 521, 533, 562, 594, 608, 618, 647, 653, 680, 684, 854, 861, 890, 890, 933, 939, 968, 977, 985, 1026, 1078, 1087]}, "(0, 0, ζ)": {"ζ = 0": [0, 0, 0, 111, 113, 116, 144, 145, 154, 156, 157, 173, 189, 195, 211, 215, 215, 218, 221, 224, 233, 235, 249, 250, 254, 256, 257, 264, 269, 269, 270, 297, 320, 327, 340, 354, 360, 364, 371, 377, 380, 382, 449, 449, 467, 470, 491, 496, 497, 509, 529, 547, 597, 606, 624, 629, 632, 642, 678, 681, 890, 891, 893, 899, 920, 923, 943, 946, 977, 983, 1106, 1111], "ζ = 1/4*": [31, 38, 67, 94, 95, 128, 142, 155, 157, 158, 158, 169, 182, 190, 200, 211, 215, 216, 220, 226, 228, 234, 244, 244, 249, 250, 263, 270, 271, 271, 289, 296, 323, 330, 348, 356, 357, 367, 369, 371, 376, 377, 451, 451, 465, 468, 493, 497, 497, 507, 531, 544, 598, 604, 625, 628, 634, 641, 679, 681, 890, 891, 894, 898, 921, 923, 944, 945, 978, 982, 1107, 1111], "ζ = 1/2": [63, 63, 70, 70, 131, 131, 137, 137, 157, 157, 163, 163, 173, 173, 212, 212, 214, 214, 219, 219, 236, 236, 238, 238, 246, 246, 270, 270, 271, 271, 297, 297, 333, 333, 356, 356, 362, 362, 363, 363, 373, 373, 454, 454, 465, 465, 496, 496, 501, 501, 538, 538, 601, 601, 627, 627, 638, 638, 680, 680, 890, 890, 896, 896, 922, 922, 944, 944, 980, 980, 1109, 1109]}}, "density_of_states": {"bin_width_cm-1": 100, "percent_of_modes": [1, 18, 24, 15, 9, 9, 8, 0, 5, 7, 5, 0]}, "mean_frequency_cm-1": 439, "mean_frequency_by_element_cm-1": {"Ca": 222, "P": 555, "N": 546}, "debye_temperature_of_the_mean_frequency_K": 843, "widest_gap_cm-1": 170, "branch_groups": [{"branches": 60, "range_cm-1": [0, 684], "kinetic_energy_percent": {"N": 45, "Ca": 40, "P": 15}}, {"branches": 12, "range_cm-1": [854, 1111], "kinetic_energy_percent": {"N": 76, "P": 23}}], "zero_point_energy_meV_per_atom": 81.7, "vibrational_free_energy_meV_per_atom": {"50 K": 82, "100 K": 81, "200 K": 74, "298 K": 61, "600 K": -13, "1000 K": -164}, "vibrational_entropy_J_per_K_mol_atoms": {"50 K": 0.5, "100 K": 3.0, "200 K": 9.9, "298 K": 16.0, "600 K": 30.0, "1000 K": 41.9}, "isochoric_heat_capacity_J_per_K_mol_atoms": {"50 K": 1.6, "100 K": 6.4, "200 K": 13.4, "298 K": 17.4, "600 K": 22.2, "1000 K": 23.9}, "isochoric_specific_heat_at_298_K_J_per_g_K": 0.68, "mean_on_site_force_constant_N_per_m": {"Ca": 132, "P": 695, "N": 310}, "rms_displacement_along_one_axis_at_298_K_Å": {"Ca": 0.076, "P": 0.055, "N": 0.075}, "rms_displacement_along_one_axis_at_0_K_Å": {"Ca": 0.046, "P": 0.038, "N": 0.055}, "rms_displacement_by_axis_at_298_K_Å": {"Ca": {"a": 0.082, "b": 0.076, "c": 0.069}, "P": {"a": 0.054, "b": 0.058, "c": 0.054}, "N": {"a": 0.078, "b": 0.076, "c": 0.072}}}, "structure": {"cell": {"a": 5.188, "b": 10.301, "c": 11.251}, "sites": [["Ca", "8f", 0, 0.0524, 0.1424], ["Ca", "8f", 0, 0.1377, 0.5741], ["P", "8f", 0, 0.2445, 0.3349], ["N", "8e", 0.25, 0.2887, 0.25], ["N", "8f", 0, 0.0888, 0.3597], ["N", "8f", 0, 0.1603, 0.9496]], "relaxed_in": "r²SCAN", "starting_structure": "a calculated one from the Materials Project"}, "ground_state": {"method": "r²SCAN", "program": "dft", "energy_above_hull_meV_per_atom": 0, "magnetic_order": "none"}, "notes_on_the_results": {"notes": ["The zone's boundary is listed only where a wave doubles the cell. The softest mode there has 55% of its kinetic energy on Ca, 26% on N and 18% on P, and moves the atoms mostly along b."]}, "run_times": {"this_property": ["r²SCAN single point (24 atoms, 96 k-points): 22 s on 4 vCPUs (AMD EPYC).", "r²SCAN single point, 210 runs: from 13 s (24 atoms, 96 k-points) to 84 s (96 atoms, 24 k-points) on 16 vCPUs, summing to 2.8 h.", "r²SCAN DFPT permittivity and Born charges with their ground state (24 atoms, 30 k-points, further k-points of its own for the field's response): 59 s on 4 vCPUs (Intel Xeon 6975P-C).", "phonopy, phonon spectrum and thermal properties from given force constants (24 atoms): 7 s on 4 vCPUs (AMD EPYC).", "phonopy, phonon density of states from given force constants (24 atoms): 4 s on 4 vCPUs (AMD EPYC).", "phonopy, phonon dispersion from given force constants (24 atoms): 3 s on 4 vCPUs (AMD EPYC).", "Together these used 44 vCPU-hours."]}}